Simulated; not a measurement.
{"formula": "Sc11Nb3O24", "space_group": "P1", "property": "point defect", "of": {"defect": "O vacancy", "site": ["O", "1a", 0.3054, 0.7625, 0.1238]}, "method": {"name": "DD-RSH-CAM supercell at one k-point, with the atoms held where r²SCAN left them after a search in PBEsol, and corrected for its size", "program": "VASP 6.6.1, with our DFT code for the band gap and the permittivities, and pydefect 0.10.1 for the correction", "known_error": "Seven anion vacancies' levels were 0.2 eV from measured ones on average."}, "notes": ["VASP then ran DD-RSH-CAM on three of the defect's structures and on the perfect cell, with the atoms held. Those are the states that were stable in r²SCAN or might become so, and the hybrid hasn't tested any other charge. The valence-band top is the perfect cell's highest level, moved by r²SCAN's step from its k-point to the true top, and the gap of 5.5 eV is DD-RSH-CAM's by our DFT code. DD-RSH-CAM's share of exact exchange falls from 100% at short range to 21% at long range, which is the inverse of the crystal's electronic permittivity, and is half way between at 0.3 Å. Where a band edge is made of d levels whose shell isn't full, DD-RSH-CAM's gap can be far too wide: by 1 to 3 eV in the monoxides from MnO to NiO (Liu et al., 2020, J. Phys.: Condens. Matter 32, 015502). In our tests it is 0.7 eV too wide in TiO₂, whose shell is empty, and in LiCoO₂, whose cobalt has no moment, it is 6.5 eV where HSE06 gives 4.2.", "The exact exchange is cut off at 8.5 Å, the radius of a sphere of the supercell's volume, but the nearest images lie only 9.3 Å apart. A bond's or an ion's electrons spread over an Å or two, so they partly exchange with their own copies, which lowers the valence band, and can put a level in DD-RSH-CAM too high in the gap by perhaps 0.2 eV.", "The remaining notes are on the crystal's structure and ground state.", "In a wide-gap oxide of Ti, V, Nb, Ta, Mo or W, the gap in r²SCAN is typically 0 to 15% below the measured edge of absorption, by our tests."], "caution": "Some of these results are doubtful; see the notes after them.", "structure": {"cell": {"a": 6.071, "b": 6.115, "c": 23.563, "alpha": 92.93, "beta": 92.93, "gamma": 99.26}, "sites": [["Sc", "1a", 0, 0, 0], ["Sc", "1a", 0.0055, 0.8263, 0.1546], ["Sc", "1a", 0.0232, 0.6618, 0.3032], ["Sc", "1a", 0.0427, 0.3941, 0.5692], ["Sc", "1a", 0.0479, 0.1536, 0.8674], ["Sc", "1a", 0.2276, 0.7498, 0.687], ["Sc", "1a", 0.234, 0.5146, 0.9823], ["Sc", "1a", 0.2733, 0.8998, 0.5533], ["Sc", "1a", 0.2733, 0.4138, 0.1175], ["Sc", "1a", 0.3013, 0.6387, 0.8267], ["Sc", "1a", 0.477, 0.0064, 0.9364], ["Sc", "1a", 0.4869, 0.7766, 0.2312], ["Sc", "1a", 0.5118, 0.5088, 0.4986], ["Sc", "1a", 0.5145, 0.1569, 0.8043], ["Sc", "1a", 0.5517, 0.6571, 0.3664], ["Sc", "1a", 0.7315, 0.2608, 0.1857], ["Sc", "1a", 0.7381, 0.0229, 0.4815], ["Sc", "1a", 0.7719, 0.4114, 0.0548], ["Sc", "1a", 0.8048, 0.1451, 0.326], ["Sc", "1a", 0.8108, 0.91, 0.6149], ["Sc", "1a", 0.9805, 0.5099, 0.4354], ["Sc", "1a", 0.9827, 0.2716, 0.7312], ["Nb", "1a", 0.2561, 0.2452, 0.2491], ["Nb", "1a", 0.2724, 0.0849, 0.404], ["Nb", "1a", 0.5113, 0.3189, 0.6517], ["Nb", "1a", 0.5437, 0.8928, 0.0755], ["Nb", "1a", 0.7535, 0.7491, 0.7492], ["Nb", "1a", 0.7675, 0.5817, 0.9041], ["O", "1a", 0.0245, 0.6197, 0.7584], ["O", "1a", 0.0499, 0.5076, 0.8791], ["O", "1a", 0.0536, 0.7042, 0.608], ["O", "1a", 0.0845, 0.3039, 0.0453], ["O", "1a", 0.1282, 0.1694, 0.172], ["O", "1a", 0.1532, 0.1177, 0.3217], ["O", "1a", 0.1628, 0.7614, 0.3865], ["O", "1a", 0.1593, 0.8335, 0.2342], ["O", "1a", 0.1938, 0.6028, 0.5061], ["O", "1a", 0.2252, 0.2024, 0.946], ["O", "1a", 0.2327, 0.407, 0.6796], ["O", "1a", 0.2357, 0.3003, 0.7982], ["O", "1a", 0.2945, 0.865, 0.0103], ["O", "1a", 0.2966, 0.9541, 0.8564], ["O", "1a", 0.3054, 0.7625, 0.1238], ["O", "1a", 0.3386, 0.536, 0.2941], ["O", "1a", 0.3734, 0.4078, 0.4135], ["O", "1a", 0.388, 0.0683, 0.4811], ["O", "1a", 0.4028, 0.0089, 0.6422], ["O", "1a", 0.4027, 0.3687, 0.5769], ["O", "1a", 0.4438, 0.8414, 0.7572], ["O", "1a", 0.4663, 0.6496, 0.9218], ["O", "1a", 0.4731, 0.4564, 0.1962], ["O", "1a", 0.4883, 0.555, 0.0481], ["O", "1a", 0.5304, 0.1952, 0.1043], ["O", "1a", 0.5327, 0.1291, 0.2585], ["O", "1a", 0.5559, 0.0115, 0.3788], ["O", "1a", 0.5919, 0.8156, 0.5481], ["O", "1a", 0.6299, 0.6677, 0.6707], ["O", "1a", 0.6456, 0.3273, 0.7331], ["O", "1a", 0.6525, 0.6142, 0.822], ["O", "1a", 0.6539, 0.2591, 0.8876], ["O", "1a", 0.6823, 0.0989, 0.0081], ["O", "1a", 0.6976, 0.9175, 0.1693], ["O", "1a", 0.7291, 0.71, 0.446], ["O", "1a", 0.7413, 0.8057, 0.296], ["O", "1a", 0.791, 0.3635, 0.505], ["O", "1a", 0.8019, 0.4606, 0.3561], ["O", "1a", 0.8102, 0.2613, 0.632], ["O", "1a", 0.8316, 0.0376, 0.7946], ["O", "1a", 0.852, 0.8461, 0.0719], ["O", "1a", 0.8632, 0.9067, 0.9145], ["O", "1a", 0.8897, 0.568, 0.9808], ["O", "1a", 0.9134, 0.488, 0.1365], ["O", "1a", 0.9455, 0.3479, 0.2563], ["O", "1a", 0.9725, 0.1528, 0.421], ["O", "1a", 0.9734, 0.9499, 0.6994], ["O", "1a", 0.998, 0.0534, 0.5482]], "relaxed_in": "r²SCAN", "starting_structure": "a calculated one from the Materials Project"}, "values": {"stable_charges": null, "transition_levels": null}, "ground_state": {"method": "r²SCAN", "program": "our DFT code", "energy_above_hull_meV_per_atom": 12, "magnetic_order": "none"}, "notes_on_the_results": {"notes": ["Charges from +2 to 0 were calculated, in a supercell of 228 atoms whose images lie 9.3 Å apart. There, at one mean-value k-point, away from Γ, VASP relaxed eight defect structures with PBEsol, and then, with r²SCAN, the best at each charge that the defect held. A relaxation stops, often at its first step in the second functional, once it is predicted to gain under 4 meV more in the first or 8 meV in the second, and that gain is counted. One that runs out of steps may have up to 50 meV left. The size correction (after Kumagai and Oba) uses a static permittivity of 24 to 32 by axis. Of three sites it is on the one that is lowest at a charge of +2, by 0.11 and 0.38 eV in PBEsol. Its other charges were started only there, and on another site its levels may differ. Of the 48 sites that O has, only three were calculated.", "Its levels in DD-RSH-CAM aren't settled, since the exact exchange reaches too far for a supercell of this shape.", "Counting from the valence-band top, the study from r²SCAN's energies, in HSE06's gap of 4.5 eV, has (+2/+1) at 3.51 eV; (+1/0) at 4.03 eV. That puts (+2/+1) 1.01 eV and (+1/0) 0.50 eV below HSE06's conduction-band bottom.", "These further numbers aren't settled. By DD-RSH-CAM's own states, at +2, +1 and 0, (+2/+1) lies 1.24 eV below the conduction-band bottom, and (+1/0) lies 0.59 eV below the conduction-band bottom.", "Another form of this crystal is 4 meV per atom lower, so this one may be unstable to a distortion that this supercell can't hold."]}, "run_times": {"this_property": ["Our DFT code, r²SCAN DFPT permittivity and Born charges with their ground state (76 atoms, 16 k-points, further k-points of its own for the field's response): 2.3 min on 16 vCPUs (Intel Xeon).", "Our DFT code, RPA@r²SCAN dielectric matrix at one q-point with its ground state (76 atoms, 2 k-points, 3,590 empty bands, 100 eV screening cutoff): 17 min on 16 vCPUs (Intel Xeon).", "Our DFT code, DD-RSH-CAM single point (76 atoms, 9 k-points): 8.7 min on 32 vCPUs (Intel Xeon).", "Our DFT code, DD-RSH-CAM's screened stand-in single point with band energies (76 atoms, 9 k-points, bands at 4 k-points): 20 min on 32 vCPUs (Intel Xeon).", "Our DFT code, r²SCAN single point (76 atoms, 16 k-points): 23 s on 16 vCPUs (AMD EPYC).", "Our DFT code, HSE06 single point with band energies (76 atoms, 9 k-points, bands at 4 k-points): 12 min on 32 vCPUs (AMD EPYC).", "Our DFT code, r²SCAN single point with band energies (76 atoms, 30 k-points, bands at 4 k-points): 50 s on 16 vCPUs (AMD EPYC).", "Our DFT code, r²SCAN DFPT Γ-point phonons, permittivity and Born charges with their ground state (76 atoms, 16 k-points, further k-points of its own for the field's response): 90 min on 16 vCPUs (AMD EPYC).", "pydefect, finite-size charge corrections, 10 runs: 3 to 8 s each on 4 vCPUs, summing to 46 s.", "Its runs, timed or not, include those on the perfect crystal, and the semilocal search for the defect's structures."]}}